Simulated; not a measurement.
{"formula": "SrSnIrO6", "space_group": "P-31c", "property": "Bader charges", "method": {"name": "r²SCAN, with Bader's analysis of the density", "program": "our DFT code", "known_error": "In our tests on over 100 crystals, our DFT code's and VASP's mean charges of an element differed by 0.01 e in the median, and by about 0.3 e at most, in perchlorates, where our DFT code's match a calculation with all the electrons."}, "notes": ["A Bader charge is not an oxidation state: in a salt it's usually smaller, and in an alloy it also counts how the atoms share the space.", "Our own script averages the atoms' charges, and gives any maximum of the density on a bond between two like atoms of a non-metal or metalloid to those atoms.", "The values leave out spin–orbit coupling.", "The remaining notes are on the crystal's structure and ground state.", "The magnetic orders were compared without spin–orbit coupling, which is strong on Ir, and can change which is lowest.", "r²SCAN can choose the wrong magnetic order, or give one to a crystal that really has none."], "caution": "The crystal's structure or ground state is in some doubt; see the notes after the results.", "values": {"mean_charges_e": {"Sr": 1.71, "Sn": 2.54, "Ir": 2.29, "O": -1.09}, "mean_basin_volumes_Å3": {"Sr": 17.8, "Sn": 10.3, "Ir": 10.7, "O": 15.3}}, "structure": {"cell": {"a": 5.324, "c": 10.636}, "sites": [["Sr", "2b", 0, 0, 0], ["Sn", "2c", "1/3", "2/3", 0.25], ["Ir", "2d", "2/3", "1/3", 0.25], ["O", "12i", 0.0195, 0.3833, 0.6477]], "relaxed_in": "r²SCAN", "starting_structure": "a calculated one from the Alexandria database"}, "ground_state": {"method": "r²SCAN", "program": "our DFT code", "energy_above_hull_meV_per_atom": 29, "magnetic_order": "antiferromagnetic", "kind_of_order_is_decided_in_this_method": false}, "notes_on_the_results": {"notes": ["The remaining notes are on the crystal's structure and ground state.", "The magnetic order is undecided, since the states that were compared may fill their orbitals differently.", "Without a U, the gap in r²SCAN of a compound with moments on an open d shell can be several times too narrow."]}, "run_times": {"this_property": ["Our DFT code, r²SCAN single point with Bader charges (36 atoms, 72 k-points, spin-polarised): 46 s on 16 vCPUs (AMD EPYC)."]}}